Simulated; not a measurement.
{"formula": "Mg8Pt2In", "space_group": "C2/m", "property": "plasma frequency and Fermi velocity", "method": {"name": "r²SCAN", "program": "The DFT code and BoltzTraP2 26.3.1", "known_error": "In our tests on 28 metals, its plasma frequencies missed the measured ones by 13% in the median and were mostly too high, most of all in the magnets Fe and FeSn, at 1.7 and 2.6 times the measured."}, "notes": ["BoltzTraP2 interpolated the bands from 3844 irreducible k-points. The sums over the Fermi surface are at 300 K, without spin–orbit coupling. The plasma frequency is Drude's, unscreened. All electrons are taken to have one mean free path λ, which isn't calculated. Correlations that make electrons heavier are left out."], "caution": "The crystal's structure or ground state is in some doubt; see the notes after the results.", "structure": {"cell": {"a": 15.517, "b": 4.47, "c": 6.91, "beta": 114.52}, "sites": [["Mg", "4i", 0.1093, 0, 0.4641], ["Mg", "4i", 0.1782, 0, 0.9318], ["Mg", "4i", 0.3136, 0, 0.7213], ["Mg", "4i", 0.4722, 0, 0.2591], ["Pt", "4i", 0.3166, 0, 0.3269], ["In", "2a", 0, 0, 0]], "relaxed_in": "r²SCAN", "starting_structure": "a calculated one from the Alexandria database"}, "values": {"plasma_frequency_eV": 5.18, "rms_fermi_velocity_1e5_m_per_s": 8.02, "resistivity_times_mean_free_path_1e-16_ohm_m2": 15.8, "lowest_plasma_frequency_eV": 4.29, "highest_plasma_frequency_eV": 5.7, "resistivity_times_mean_free_path_along_best_axis_1e-16_ohm_m2": 13.1, "resistivity_times_mean_free_path_along_worst_axis_1e-16_ohm_m2": 22.0}, "ground_state": {"method": "r²SCAN", "program": "dft", "energy_above_hull_meV_per_atom": 20, "magnetic_order": "none"}, "notes_on_the_results": {"notes": ["The plasma frequency is 5.70 eV along b, 5.44 at 8° from the normal to the ab plane and 4.29 at 8° from a, with a root mean square of 5.18. On their own k-mesh, these sums have 0.32 states per eV and atom at the Fermi level.", "The resistivity times λ is 13.1 × 10⁻¹⁶ Ω m² along b, 14.6 at 11° from the normal to the ab plane and 22.0 at 11° from a, with a harmonic mean of 15.8.", "The remaining notes are on the crystal's structure and ground state.", "The crystal's relaxation moved far from the starting structure.", "The crystal's relaxation began in space group P1 with 11 atoms in the primitive cell, and ended within 0.03 Å of the higher symmetry of space group C2/m."]}, "run_times": {"this_property": ["r²SCAN single point with band energies, 9 runs (11 atoms, 225 k-points): from 19 s (bands at 196 k-points) to 1.8 min (bands at 1,282 k-points) on 16 vCPUs, summing to 6.2 min.", "BoltzTraP2, band interpolation and Boltzmann transport, 3 runs (11 atoms, 7 bands): from 9 s (196 irreducible k-points) to 15 s (1,310 irreducible k-points) on 4 vCPUs (Intel Xeon), summing to 36 s.", "BoltzTraP2, band interpolation and Boltzmann transport (11 atoms, 7 bands, 3,844 irreducible k-points): 34 s on 32 vCPUs (AMD EPYC).", "Together these used 2.0 vCPU-hours."]}}